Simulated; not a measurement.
{"formula": "Li2AgSn2", "space_group": "I4_1/amd", "property": "Seebeck coefficient against doping and temperature", "of": {"carriers": "electrons"}, "method": {"name": "Boltzmann equation at a constant relaxation time, on HSE06's bands with spin–orbit coupling, as our own script fitted them to its levels and r²SCAN's", "program": "The DFT code and BoltzTraP2 26.3.1", "known_error": "In our tests on five undoped semimetals at 300 K, it had the wrong sign in two, and missed the measured coefficients by 8 to 79 μV/K, while it gave another, Fe₂VAl, a false gap of about 1 eV. In later tests with the DFT code on ScAs and WSi₂, whose bands overlap by over 1 eV, it had the right signs, and missed their small coefficients by up to 7 μV/K. Our only test on a doped crystal whose bands overlap by over 0.1 eV in r²SCAN was Cu₃SbSe₄, which is really a semiconductor, and there it missed measured coefficients by up to 370 μV/K."}, "notes": ["Each mass is that of one parabolic band with as many electrons and the same conductivity or Seebeck coefficient. Those are of the electrons alone, and count the undoped crystal's own among them. The Seebeck mass is null where no such band was found.", "The values without an axis are for grains of all orientations side by side.", "While one sign of carrier conducts, the coefficient depends on how the relaxation time changes with energy, and not on its length. The second set of values has scattering in proportion to the density of states, which in doped crystals missed measurements by more, nearly always falling short, and sometimes had the wrong sign. Among undoped semimetals it had the measured sign in CoSi, NbP, NbAs, TaAs and ScAs, but on r²SCAN's bands not in Fe₂VAl.", "Doping only moves the Fermi level in the static crystal's bands, which is crude at 10²¹ per cm³. Phonon drag and polarons are left out, and whether the crystal can be so doped or so heated isn't calculated."], "caution": "Some of these results are doubtful; see the notes after them.", "structure": {"origin_choice": 2, "cell": {"a": 4.57, "c": 20.14}, "sites": [["Li", "8e", 0, 0.25, 0.0502], ["Ag", "4a", 0, 0.75, 0.125], ["Sn", "8e", 0, 0.25, 0.2035]], "relaxed_in": "r²SCAN", "starting_structure": "a calculated one from the Materials Project"}, "values": {"seebeck_coefficient_microvolt_per_K": null}, "ground_state": {"method": "r²SCAN", "program": "dft", "energy_above_hull_meV_per_atom": 0, "magnetic_order": "none"}, "notes_on_the_results": {"notes": ["The interpolation puts a band edge 49 meV beyond every calculated level, which is more than our check allows. So the figures are only a guide, and aren't counted as this crystal's values.", "The bands are r²SCAN's, corrected by a fit to HSE06's own levels at 36 k-points. Near the edges the fit misses a point that is left out of it by about 6 meV, on average.", "The bands have an overlap of 3.80 eV, against an overlap of 3.50 eV in r²SCAN with spin–orbit coupling. A narrow gap or an overlap can change much with the method, and these results with it.", "Within 0.3 eV of their bottom, the conduction bands have minima at the zone-boundary point k = (0.5, 0.5, 0.5) (2 valleys). Here k is in the reciprocal axes of the conventional cell. Valleys with a barrier of under 15 meV between them count as one.", "BoltzTraP2 interpolated the bands from 697 k-points that symmetry leaves distinct, and misses further points in and around the overlap by about 10 meV.", "If the real crystal has a gap, even HSE06 may leave it too narrow or closed, since the structure was relaxed without one, which can move the bonds that set it.", "The undoped crystal's own electrons and holes change the coefficient by 10 μV/K or more up to 10²¹ per cm³ at 300 K, up to 10²¹ at 600 K and up to 10²¹ at 900 K, and the second set's often at heavier doping and lower temperature too. Those values, of which some even have their sign reversed, hang on the overlap, and on giving electrons and holes the same relaxation time.", "The undoped values hang on the overlap, and the coefficient above all on the assumption that electrons and holes have the same relaxation time. At 300, 600 and 900 K the two sets disagree even in its sign, so the bands alone don't settle it.", "No doping that was calculated gives the coefficient the carriers' own sign, so they have no power factor."]}, "run_times": {"this_property": ["r²SCAN+SOC single point with band energies, 11 runs (10 atoms, 243 k-points): from 10 s (bands at 4 k-points) to 34 s (bands at 126 k-points) on 16 vCPUs (AMD EPYC), summing to 3.9 min.", "Gaussian-process model of a hybrid's correction to the bands, 3 runs: 1 to 2 s each on 4 vCPUs (Intel Xeon), summing to 4 s.", "HSE06+SOC single point with band energies, 2 runs (10 atoms, 25 k-points, light settings): 70 s (bands at 12 k-points) and 78 s (bands at 18 k-points) on 16 vCPUs (AMD EPYC).", "BoltzTraP2, band interpolation and Boltzmann transport (10 atoms, 12 bands, 697 irreducible k-points): 18 s on 4 vCPUs (Intel Xeon).", "BoltzTraP2, band interpolation and search for valleys (10 atoms, 12 bands, 697 irreducible k-points): 14 s on 4 vCPUs (Intel Xeon).", "Together these used 1.7 vCPU-hours."]}}